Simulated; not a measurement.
{"formula": "CsLiLa2O4", "space_group": "Cmcm", "property": "spin–orbit splittings at the band edges", "method": {"name": "r²SCAN with spin–orbit coupling", "program": "dft", "known_error": "In our tests on 11 semiconductors with no atom heavier than tellurium, r²SCAN's split-off energies were typically 5% under the measured ones (in Carrier and Wei, arXiv:cond-mat/0403409), while its gaps are usually too narrow, and its spin splittings have had only one test against measurement (Sakano et al., arXiv:1205.3005)."}, "notes": ["The bands, and so the gap, were made self-consistent with spin–orbit coupling, with no atom moved.", "The crystal has an inversion, which with time reversal keeps every level twofold, so no band's spins are split.", "Coordinates of k are in the reciprocal axes of the conventional cell.", "The remaining notes are on the crystal's structure and ground state.", "The gap in r²SCAN is typically 20 to 30% too narrow, by our tests."], "structure": {"cell": {"a": 3.731, "b": 12.598, "c": 12.106}, "sites": [["Cs", "4c", 0, 0.0993, 0.25], ["Li", "4c", 0, 0.8155, 0.25], ["La", "8f", 0, 0.3665, 0.057], ["O", "4a", 0, 0, 0], ["O", "4c", 0, 0.389, 0.25], ["O", "8f", 0, 0.2458, 0.6002]], "relaxed_in": "r²SCAN", "starting_structure": "a calculated one from the Alexandria database"}, "values": {"r²SCAN_gap_without_the_coupling_eV": 3.64, "r²SCAN_gap_with_the_coupling_eV": 3.63, "valence_top_at": "near k = (0, 0, 0.08)", "conduction_bottom_at": "zone-boundary point k = (0, 1, 0)", "valence_spin_splitting_meV": 0, "valence_spin_splitting_coefficient_α_eV_Å": 0, "conduction_spin_splitting_meV": 0, "conduction_spin_splitting_coefficient_α_eV_Å": 0}, "ground_state": {"method": "r²SCAN", "program": "dft", "energy_above_hull_meV_per_atom": 0, "magnetic_order": "none"}, "notes_on_the_results": {"notes": ["Without the coupling, neither edge is a threefold level that lies clear of the other bands, so no split-off energy is given."]}, "run_times": {"this_property": ["r²SCAN+SOC single point with band energies (16 atoms, 40 k-points, with a search for the band edges over many further k-points): 27 s on 16 vCPUs (Intel Xeon)."]}}